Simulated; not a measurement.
{"material": "amorphous SiO₂/largely crystalline HfO₂ with an oxide layer of 50% Tl and 50% Y", "family": "dipole layers between amorphous silica and largely crystalline hafnia", "design": {"dopant": "Y", "codopant": "Tl", "share": 50}, "added_cations_1e14_per_cm2": {"Tl": 3.63, "Y": 3.63}, "method": "Learned potentials made this structure. NEP89 quenched the two films, and PET-MAD relaxed them, and then, with every mass set to 25 u, melted the middle of the stack at 5000 K, held it at 3200 K for 4.5 ps, cooled it to 1400 K in 9 ps and then to 100 K, and relaxed it. r²SCAN at 500 eV (PAW, Γ point, dipole correction) then relaxed it for up to 12 steps, towards 0.12 eV/Å. Atoms tagged 0 stayed where the potentials put them, and those tagged 2 moved as one body. The undoped stacks' and crystalline oxides' values were calculated beforehand in the DFT code, with the same PAW files. A threshold shift is the vacuum step of a blank, which is the same stack with a layer of HfO₂, less this stack's.", "check_against_measurements": "This method missed its check: for six elements, differences between mean shifts were 0.32 V off, where 0.25 was allowed and predicting no change gives 0.44. That supports a large change's direction, and not its size. The other quantities are unchecked. No measured shift was compared for Tl. Measured with Y alone, in other stacks: −0.14 V for 0.1 nm of its oxide, and −0.22 V for 0.7 nm (Zheng et al., IEEE Transactions on Electron Devices, 2022).", "limits": "There is no silicon channel, gate metal or fixed charge, and the layer was put at the interface by hand. The potentials have no explicit long-range electrostatics. PET-MAD's energies favour large dipoles more than r²SCAN's do, so it probably exaggerates differences between layers. The slab's free faces can set its gap. The melt's height is fixed by an assumed volume for each oxide, which the added thickness mostly repeats.", "note": "This is one small glass. Its step scatters from glass to glass by 0.6 to 1.2 V, depending on the layer, so only the mean of many is a prediction. A state's shares are as the DFT code divides it among the atoms, and another division would give other shares.", "zero_of_the_shifts": "The blank only adds HfO₂ to HfO₂, which should shift nothing, yet its vacuum step lies 0.26 ± 0.05 V from that of the stack with no layer, for an unknown cause. So the zero of these shifts is unsure by about that much, and those from the blank were mostly more negative than the measured ones.", "threshold_shift_of_all_cells_V": {"mean": -0.823, "standard_error": 0.08, "cells": 124, "mean_from_the_stack_with_no_layer": -0.56}, "r2SCAN": {"vacuum_step_hafnia_less_silica_eV": -0.972, "slab_gap_eV": 3.913, "highest_filled_state_shares": {"Si": 0.01, "O": 0.62, "Hf": 0.03, "Tl": 0.33, "Y": 0.01}, "lowest_empty_state_shares": {"Si": 0.02, "O": 0.38, "Hf": 0.06, "Tl": 0.48, "Y": 0.07}, "threshold_shift_V": 0.351, "largest_force_left_eV_per_angstrom": 0.249, "dopants": {"Tl": {"effective_coordination_number": 5.39, "oxygen_bond_angstrom": 2.854, "share_of_its_oxygens_on_Si": 0.67, "share_of_its_oxygens_on_Hf": 0.52}, "Y": {"effective_coordination_number": 5.03, "oxygen_bond_angstrom": 2.242, "share_of_its_oxygens_on_Si": 0.55, "share_of_its_oxygens_on_Hf": 0.55}}, "Si_O_Si_bridges": 41, "oxygens_on_one_Si": 15, "O_O_bonds": 0}, "structure_from_the_learned_potentials": {"cell_angstrom": [10.5, 10.5, 30.0], "elements": "Si O O Si Si O O O O Si O O O Si O Si O Si O O O O Si O Si Si Si Si O O Si O O O Si Si Si Si O O O O Si O O O Si O O O O O O O O Si O O O O O O O O O Si O Si O Si O Si O O O Hf O O Hf O Hf Hf Hf O O Hf Hf O Hf O O O Hf O Hf O O O O O Hf Hf O O Hf O Hf O O O O O O Hf Hf O O Hf O O O O O Hf O Hf O O O Hf O Hf O O O Hf Hf O O Hf O O O O O Tl Tl O O Y Tl Tl O Y O Y O Y O O", "tags": "0111101011101010110111000111001100110100100001010011111111011110001000012122112121212112222112111121222122111121111221221211222222122112121121211111111111111111", "positions_angstrom": [[6.169, 8.598, 8.847], [0.753, 10.479, 11.61], [9.799, 3.093, 10.206], [9.813, 9.971, 11.177], [7.584, 6.041, 12.238], [3.147, 6.063, 7.088], [2.778, 5.378, 11.559], [7.966, 6.501, 6.345], [5.266, 7.995, 10.032], [7.663, 8.832, 13.165], [7.445, 4.779, 13.604], [3.481, 0.656, 8.508], [0.806, 1.169, 13.94], [1.668, 5.991, 7.778], [6.422, 8.974, 12.106], [1.436, 3.488, 6.479], [2.324, 9.562, 13.472], [1.681, 0.429, 12.841], [7.749, 8.847, 9.039], [0.072, 3.314, 18.633], [4.949, 1.189, 10.538], [1.506, 7.583, 11.837], [9.06, 3.06, 6.825], [9.16, 4.525, 7.469], [2.323, 1.757, 8.696], [9.689, 4.293, 11.28], [4.38, 5.074, 16.191], [1.644, 6.252, 10.858], [2.502, 4.258, 5.466], [5.231, 5.897, 5.688], [8.753, 7.798, 9.768], [8.155, 4.798, 11.276], [0.892, 1.212, 9.217], [1.892, 6.64, 9.258], [5.431, 7.83, 11.601], [1.137, 2.318, 17.841], [6.396, 6.218, 6.832], [2.556, 8.026, 13.001], [6.425, 4.864, 7.769], [9.197, 1.808, 7.858], [7.96, 7.211, 13.442], [5.918, 7.503, 7.688], [6.14, 3.351, 7.192], [2.119, 2.193, 7.143], [5.834, 2.175, 8.262], [2.912, 2.713, 9.905], [3.899, 4.96, 6.115], [4.033, 7.937, 12.328], [10.445, 3.09, 5.884], [4.702, 3.563, 6.443], [2.707, 7.092, 14.302], [2.876, 1.342, 12.236], [0.211, 5.468, 10.914], [9.884, 3.883, 12.872], [3.924, 4.029, 15.052], [3.795, 2.211, 11.212], [4.608, 3.291, 12.048], [9.085, 0.629, 10.268], [7.493, 2.953, 6.31], [9.135, 4.525, 15.478], [8.006, 7.161, 11.02], [10.012, 8.665, 10.261], [8.484, 2.236, 14.365], [9.209, 6.753, 8.676], [0.376, 6.528, 6.858], [5.028, 0.92, 8.926], [8.86, 9.685, 12.456], [9.854, 1.72, 9.34], [5.696, 10.062, 8.426], [9.309, 6.097, 7.228], [1.32, 4.409, 7.839], [8.749, 3.813, 14.08], [7.468, 10.242, 22.716], [9.529, 9.525, 15.132], [2.215, 2.506, 24.482], [5.719, 3.877, 23.007], [7.683, 3.522, 18.854], [8.621, 0.423, 17.037], [3.97, 6.461, 24.109], [2.162, 6.388, 20.55], [2.218, 3.876, 23.009], [5.548, 9.822, 18.934], [9.218, 9.128, 23.009], [5.91, 3.558, 20.797], [5.721, 5.316, 24.533], [7.486, 2.294, 20.428], [2.351, 9.746, 18.825], [7.467, 7.716, 22.525], [0.47, 6.463, 24.109], [0.465, 7.715, 22.525], [9.218, 7.757, 24.482], [5.666, 8.838, 20.769], [9.782, 0.926, 15.26], [5.72, 0.066, 24.532], [2.201, 4.878, 19.048], [7.011, 9.539, 14.448], [9.233, 6.35, 20.613], [9.308, 3.707, 20.872], [2.215, 7.756, 24.484], [2.205, 8.928, 20.796], [2.217, 9.127, 23.011], [7.47, 6.462, 24.108], [3.963, 7.715, 22.526], [8.255, 7.484, 16.412], [0.468, 1.213, 24.107], [0.468, 10.24, 22.719], [0.372, 2.362, 20.53], [5.93, 6.332, 20.602], [3.928, 0.445, 18.87], [2.376, 9.442, 16.874], [0.464, 2.464, 22.523], [4.075, 5.378, 19.366], [0.649, 1.773, 16.462], [0.471, 7.529, 20.378], [7.552, 7.558, 20.349], [9.218, 0.066, 24.533], [3.962, 2.464, 22.523], [9.231, 4.93, 19.195], [0.47, 4.992, 22.72], [2.219, 0.065, 24.533], [1.921, 3.68, 20.676], [5.716, 2.507, 24.478], [0.456, 5.941, 18.736], [4.037, 7.202, 20.498], [2.221, 5.314, 24.534], [3.969, 1.213, 24.107], [9.216, 2.507, 24.478], [3.969, 4.991, 22.719], [5.716, 7.757, 24.481], [9.219, 3.878, 23.007], [6.8, 0.771, 19.461], [7.469, 1.214, 24.106], [3.968, 10.24, 22.719], [9.194, 8.845, 20.886], [9.256, 1.187, 20.559], [5.718, 9.128, 23.008], [6.001, 4.797, 19.214], [7.464, 2.467, 22.522], [1.136, 1.091, 18.996], [7.622, 9.297, 16.32], [9.22, 5.316, 24.533], [0.419, 8.81, 18.82], [7.469, 4.993, 22.717], [3.921, 8.23, 18.753], [5.609, 4.564, 17.158], [7.003, 1.8, 12.054], [0.31, 7.706, 16.048], [7.594, 6.034, 18.677], [5.614, 9.347, 16.901], [7.332, 5.754, 15.848], [3.816, 1.416, 15.984], [1.282, 4.656, 15.057], [5.181, 6.283, 15.339], [3.803, 7.967, 16.329], [7.489, 8.792, 18.726], [4.211, 5.147, 13.09], [3.158, 5.834, 16.974], [9.173, 10.184, 19.054], [5.925, 6.29, 12.058], [2.472, 3.2, 17.792]]}, "structure_after_r2SCAN": {"cell_angstrom": [10.5, 10.5, 30.0], "elements": "Si O O Si Si O O O O Si O O O Si O Si O Si O O O O Si O Si Si Si Si O O Si O O O Si Si Si Si O O O O Si O O O Si O O O O O O O O Si O O O O O O O O O Si O Si O Si O Si O O O Hf O O Hf O Hf Hf Hf O O Hf Hf O Hf O O O Hf O Hf O O O O O Hf Hf O O Hf O Hf O O O O O O Hf Hf O O Hf O O O O O Hf O Hf O O O Hf O Hf O O O Hf Hf O O Hf O O O O O Tl Tl O O Y Tl Tl O Y O Y O Y O O", "tags": "0111101011101010110111000111001100110100100001010011111111011110001000012122112121212112222112111121222122111121111221221211222222122112121121211111111111111111", "positions_angstrom": [[6.169, 8.598, 8.847], [0.658, 10.549, 11.793], [9.817, 3.128, 10.131], [9.778, 10.007, 11.232], [7.62, 6.031, 12.22], [3.147, 6.063, 7.088], [2.675, 5.29, 11.479], [7.966, 6.501, 6.345], [5.35, 8.043, 10.104], [7.677, 8.843, 13.282], [7.591, 4.826, 13.568], [3.481, 0.656, 8.508], [1.204, 1.301, 14.063], [1.668, 5.991, 7.778], [6.317, 8.953, 12.385], [1.436, 3.488, 6.479], [2.312, 9.444, 13.486], [1.78, 0.387, 12.896], [7.749, 8.847, 9.039], [0.629, 3.898, 18.726], [5.025, 1.232, 10.526], [1.462, 7.591, 11.742], [9.06, 3.06, 6.825], [9.16, 4.525, 7.469], [2.323, 1.757, 8.696], [9.68, 4.33, 11.185], [4.831, 5.707, 16.286], [1.59, 6.24, 10.818], [2.502, 4.258, 5.466], [5.231, 5.897, 5.688], [8.766, 7.815, 9.771], [8.128, 4.794, 11.209], [0.892, 1.212, 9.217], [1.892, 6.64, 9.258], [5.448, 7.821, 11.671], [1.677, 2.897, 17.931], [6.396, 6.218, 6.832], [2.504, 7.927, 12.931], [6.425, 4.864, 7.769], [9.197, 1.808, 7.858], [8.035, 7.215, 13.455], [5.918, 7.503, 7.688], [6.14, 3.351, 7.192], [2.119, 2.193, 7.143], [5.834, 2.175, 8.262], [2.932, 2.7, 9.907], [3.899, 4.96, 6.115], [3.985, 7.799, 12.259], [10.445, 3.09, 5.884], [4.702, 3.563, 6.443], [2.606, 6.805, 14.069], [2.975, 1.135, 12.114], [0.115, 5.557, 10.794], [9.986, 3.949, 12.754], [4.388, 4.602, 15.197], [3.814, 2.174, 11.207], [4.545, 3.252, 12.13], [9.082, 0.672, 10.308], [7.493, 2.953, 6.31], [9.436, 4.871, 15.307], [8.006, 7.189, 11.037], [9.996, 8.72, 10.284], [8.792, 2.434, 14.506], [9.209, 6.753, 8.676], [0.376, 6.528, 6.858], [5.028, 0.92, 8.926], [8.778, 9.694, 12.464], [9.854, 1.72, 9.34], [5.696, 10.062, 8.426], [9.309, 6.097, 7.228], [1.32, 4.409, 7.839], [8.964, 3.98, 14.046], [8.127, 10.894, 22.843], [9.887, 9.94, 15.206], [2.873, 3.158, 24.609], [6.378, 4.53, 23.133], [8.306, 4.155, 18.948], [9.174, 0.836, 17.168], [4.629, 7.113, 24.236], [2.782, 7.025, 20.636], [2.877, 4.528, 23.136], [6.226, 10.486, 19.122], [9.876, 9.78, 23.136], [6.57, 4.203, 20.919], [6.38, 5.968, 24.66], [8.163, 2.964, 20.552], [2.986, 10.41, 18.978], [8.126, 8.368, 22.652], [1.129, 7.115, 24.236], [1.124, 8.367, 22.652], [9.877, 8.409, 24.609], [6.333, 9.482, 20.92], [10.231, 1.336, 15.434], [6.379, 0.718, 24.659], [2.835, 5.525, 19.097], [7.28, 9.444, 14.701], [9.902, 6.984, 20.759], [9.951, 4.359, 20.99], [2.874, 8.408, 24.611], [2.86, 9.576, 20.928], [2.876, 9.779, 23.137], [8.129, 7.114, 24.235], [4.622, 8.367, 22.653], [8.791, 7.746, 16.534], [1.127, 1.865, 24.234], [1.127, 10.892, 22.846], [1.026, 3.02, 20.652], [6.528, 6.956, 20.774], [4.591, 1.095, 19.03], [3.059, 10.083, 17.028], [1.123, 3.116, 22.65], [4.697, 6.024, 19.495], [1.132, 2.26, 16.602], [1.104, 8.167, 20.507], [8.178, 8.154, 20.507], [9.877, 0.718, 24.659], [4.62, 3.116, 22.65], [9.849, 5.579, 19.317], [1.129, 5.644, 22.846], [2.878, 0.717, 24.66], [2.564, 4.322, 20.757], [6.374, 3.159, 24.605], [1.067, 6.563, 18.824], [4.664, 7.82, 20.652], [2.88, 5.966, 24.661], [4.628, 1.865, 24.234], [9.874, 3.159, 24.605], [4.627, 5.643, 22.846], [6.375, 8.409, 24.607], [9.877, 4.53, 23.134], [7.506, 1.399, 19.612], [8.128, 1.866, 24.232], [4.626, 10.892, 22.846], [9.833, 9.48, 21.015], [9.916, 1.838, 20.697], [6.376, 9.78, 23.135], [6.611, 5.431, 19.324], [8.123, 3.119, 22.649], [1.765, 1.713, 19.124], [8.239, 9.61, 16.49], [9.878, 5.968, 24.659], [1.067, 9.45, 18.954], [8.128, 5.645, 22.844], [4.581, 8.878, 18.922], [6.118, 5.222, 17.232], [6.981, 1.952, 12.208], [0.947, 8.222, 16.212], [8.19, 6.672, 18.941], [6.257, 9.992, 17.117], [7.723, 6.228, 15.633], [4.617, 2.065, 16.332], [1.532, 4.877, 15.252], [5.556, 6.958, 15.466], [4.567, 8.65, 16.668], [8.134, 9.356, 18.84], [4.114, 5.216, 13.03], [3.645, 6.436, 17.155], [9.79, 10.814, 19.205], [5.958, 6.282, 12.101], [3.017, 3.78, 17.863]]}, "run_times": ["melt and quench of 2 cells with the learned potential PET-MAD, 64 runs (160 atoms): 2,143 to 5,660 s each on 4 vCPUs (AMD EPYC, Intel Xeon).", "r²SCAN relaxation, 124 runs (160 atoms): 97 to 1,588 s each on 16 vCPUs (AMD EPYC, Intel Xeon).", "HSE06 single point, 4 runs (160 atoms): 531 to 1,010 s each on 16 vCPUs (AMD EPYC, Intel Xeon)."]}